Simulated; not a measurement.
{"formula": "Y4Pd2In5", "space_group": "P2/m", "property": "Bader charges", "method": {"name": "r²SCAN, with Bader's analysis of the density", "program": "our DFT code", "known_error": "In our tests on over 100 crystals, our DFT code's and VASP's mean charges of an element differed by 0.01 e in the median, and by about 0.3 e at most, in perchlorates, where our DFT code's match a calculation with all the electrons."}, "notes": ["Sites are numbered by element in the order of the structure's list, and are given only where an element's atoms differ by 0.05 e or more.", "A Bader charge is not an oxidation state: in a salt it's usually smaller, and in an alloy it also counts how the atoms share the space.", "Our own script averages the atoms' charges, and gives any maximum of the density on a bond between two like atoms of a non-metal or metalloid to those atoms.", "Electrons between the atoms, as in an electride, count as an atom's unless the density has a maximum there."], "values": {"mean_charges_e": {"Y": 1.6, "Pd": -1.44, "In": -0.71}, "charges_of_unlike_sites_e": {"Y1": 1.63, "Y2": 1.58, "In1": -0.67, "In2": -0.72, "In3": -0.71}, "mean_basin_volumes_Å3": {"Y": 16.8, "Pd": 24.7, "In": 30.3}}, "structure": {"cell": {"a": 7.672, "b": 3.604, "c": 9.72, "beta": 94.47}, "sites": [["Y", "2m", 0.2686, 0, 0.5586], ["Y", "2m", 0.3249, 0, 0.139], ["Pd", "2n", 0.4292, 0.5, 0.3621], ["In", "1b", 0, 0.5, 0], ["In", "2n", 0.0489, 0.5, 0.3167], ["In", "2n", 0.3233, 0.5, 0.8465]], "relaxed_in": "r²SCAN", "starting_structure": "a calculated one from the Alexandria database"}, "ground_state": {"method": "r²SCAN", "program": "our DFT code", "energy_above_hull_meV_per_atom": 67, "magnetic_order": "none"}, "run_times": {"this_property": ["Our DFT code, r²SCAN single point with Bader charges (11 atoms, 320 k-points): 22 s on 16 vCPUs (Intel Xeon)."]}}